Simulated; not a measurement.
{"formula": "Sb2Se3", "space_group": "P2_1/c", "property": "refractive index and optical absorption", "method": {"name": "r²SCAN+rVV10 by independent particles, moved to HSE06's gap, without excitons, local fields, phonons or spin–orbit coupling", "program": "dft", "known_error": "In our tests on 54 crystals with direct gaps over 1.2 eV, it missed the refractive index measured below the gap by 3% on average, while Abbe numbers were about a quarter too high, and absorption near the edge was often only half the measured."}, "notes": ["Local fields would lower the index and the absorption most for light polarised perpendicular to its layers. In our tests on four layered semiconductors, that index less the one within the layers was 0.2 to 0.6 too high, so a large birefringence may be half the real one, and a small one many times too small or of the wrong sign. If p, d or f levels of Sb form a band edge, spin–orbit coupling mixes them, which can brighten a weak or forbidden transition, though not one that parity forbids, and can shrink the spread between polarisations.", "The onsets share the error of HSE06's gap. In our tests on 150 semiconductors to which it gave 1 to 4 eV, HSE06 missed the measured gap by 0.3 eV on average, and was up to about 1 eV too narrow in ionic ones.", "The remaining notes are on the crystal's structure and ground state.", "Without spin–orbit coupling, a narrow gap in r²SCAN+rVV10 of a compound of Sb, Te, Hg or Tl can be too wide as well as too narrow."], "caution": "Some of these results are doubtful; see the notes after them.", "values": {"refractive_index_at_long_wavelengths": 3.33, "electronic_permittivity": 11.1, "refractive_index_at_589_nm": 4.14, "refractive_index_at_589_nm_by_polarisation": {"along b": 3.82, "at 32° from a": 4.15, "at 14° from c": 4.43}, "birefringence_at_long_wavelengths": 0.384, "birefringence_at_589_nm": 0.609, "abbe_number": null, "onset_of_direct_absorption_at_1_per_μm_eV": 1.8, "onset_above_band_gap_eV": 0.34, "onset_of_direct_absorption_at_10_per_μm_eV": 2.2, "direct_absorption_at_589_nm_per_μm": 7.4, "efficiency_of_an_ideal_solar_cell_0.5_μm_thick_by_direct_absorption_percent": 22.1}, "measured": ["Measured on Sb2Se3 (Pnma): electronic permittivity 13.7 (along a, 300 K, infrared reflectance).", "Measured on Sb2Se3 (Sb2S3 type, Pnma): electronic permittivity 15.1 (single crystal, along c, 300 K, infrared reflectivity).", "Measured on Sb2Se3 (Pnma): refractive index 4.05 (at 1550 nm, crystalline state, ellipsometry).", "Measured on Sb2Se3 (amorphous): refractive index 4.013 (at 633 nm, ellipsometry).", "Measured on Sb2Se3 (Pnma): refractive index 5.132 (at 633 nm, crystalline state, ellipsometry).", "Measured on Sb2Se3 (amorphous): refractive index 3.285 (at 1550 nm, ellipsometry)."], "structure": {"cell": {"a": 4.282, "b": 10.232, "c": 13.724, "beta": 107.64}, "sites": [["Sb", "4e", 0.0932, 0.1746, 0.4886], ["Sb", "4e", 0.3639, 0.1816, 0.76], ["Se", "4e", 0.0968, 0.606, 0.6015], ["Se", "4e", 0.3455, 0.0909, 0.345], ["Se", "4e", 0.4089, 0.7021, 0.3798]], "relaxed_in": "r²SCAN+rVV10", "starting_structure": "a calculated one from the Open Quantum Materials Database"}, "ground_state": {"method": "r²SCAN+rVV10", "program": "dft", "energy_above_hull_meV_per_atom": 25, "magnetic_order": "none"}, "notes_on_the_results": {"notes": ["Every transition is moved up by 0.35 eV, which makes the least direct gap 1.62 eV, as in HSE06. The band gap in HSE06 is 1.46 eV, and without phonons nothing is absorbed between the two.", "The transition across r²SCAN+rVV10's least direct gap, at Γ, is weak: its Kane energy 2|p|²/m is 0.50 eV, as a mean over polarisations. The first transition at that point whose mean Kane energy is 1 eV or more lies 0.79 eV higher.", "Some polarisation reaches 1 per μm at 1.68 eV, and at 1.98 eV all of them do, a spread of 0.30 eV. The first polarisation lies at 26° from a and the last at 32° from c, 78° apart.", "Up to 9 eV, the mean ε₂, smoothed, has a peak of 19 at 3.5 eV.", "Light of 589 nm lies above the direct gap, so the index there is the real part of a complex one, which we haven't tested and which can change fast with the wavelength. The mean index rises by 0.4257 from 656 to 486 nm, for an Abbe number of 7.4, which doesn't count, since the crystal absorbs at or near those wavelengths.", "Sunlight (AM1.5G) offers 30.6 mA/cm² above the band gap of 1.46 eV, of which a film 500 nm thick on a mirror, with no reflection at its front, absorbs 20.9 by direct transitions. With only the radiative loss of a perfect absorber with that gap, a film's efficiency would be 22.1%.", "Spin–orbit coupling, which is left out, narrows the least direct gap by 0.05 eV, and may move the onsets by as much.", "The remaining notes are on the crystal's structure and ground state.", "The crystal lies 25 meV per atom above another structure of this formula, a measured one (COD 1537807) in space group Pnma, whose strongest bonds, judged by their lengths, form chains."]}, "run_times": {"this_property": ["HSE06 single point with band energies (20 atoms, 32 k-points, bands at 6 k-points): 67 s on 32 vCPUs (AMD EPYC).", "r²SCAN+rVV10 single point with independent-particle optics, 2 runs (20 atoms, 32 k-points): 23 s (1 k-point for the optics, 32 empty bands) and 12 min (102 empty bands) on 16 vCPUs (AMD EPYC).", "Together these used 4.0 vCPU-hours."]}}